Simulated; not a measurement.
{"compound": "W2(O2CCF3)4", "formula": "C8F12O8W2", "g_per_mol": 819.7, "ligands_with_charges_guessed_from_their_bond_lengths": {"O2CCF3": "FC(F)(F)C(=O)[O-], bound by 2 O to 2 metal atoms in the start"}, "crystal": "This packing is hypothetical. The start is the measured structure of Mo2(O2CCF3)4 (at 173 K, Li et al., 2007, doi:10.1021/ic7009012; COD 4333397), with its Mo replaced by W. A real crystal of the compound, if there is one, may pack or join in another way, which would probably make it less volatile. As it's used here, it's in P-1 and is made of molecules that are joined by long bonds, with 1 C8F12O8W2 in a primitive cell.", "method": "Plane-wave PAW DFT in VASP 6.6.1, at 520 eV, without spin–orbit coupling. rev-vdW-DF2 relaxed the crystal, with its cell and in its starting symmetry unless a mode at Γ proved clearly unstable, and the free molecule. r²SCAN-D4, r²SCAN+rVV10 and, in all but the dearest crystals, PBE0-D4 are single points on those structures. The compound is taken to stay this crystal and to evaporate whole: melting, other crystal forms, the loss of a ligand and decomposition weren't calculated, so a value doesn't show that it can be sublimed. Each molecule is in a cube that keeps it over 9 Å from its images, with a dipole correction. The crystal's k-mesh is 3×2×2 for its energies, in a primitive cell of 5.6×8.1×8.9 Å. PBE0's exact exchange is cut off at 7 Å in both phases. No other size of molecule was tried in the vapour. Every method shares rev-vdW-DF2's harmonic vibrations. The crystal has no thermal expansion or disorder, which overstates the entropy of sublimation and the pressure. The gas is ideal, with one conformer and any mirror image. Above its melting point the real pressure is the liquid's, which is lower. The vibrations come from finite differences, of 0.007 Å in the gas and 0.015 Å in the crystal, in a cell of 90 atoms at one k-point, with Phonopy and no dipole–dipole correction. Imaginary modes count as real, and none as under 8 cm⁻¹. By our own approximation, each group that can turn has a weak further spring, so that its entropy tends to a free rotor's and doesn't grow without limit.", "known_errors": ["In a check against measurements, rev-vdW-DF2 met our marks for enthalpies and temperatures, but missed our mark for changes between like compounds. They're mostly halides, carbonyls, cyclopentadienyls and β-diketonates, with no amide or alkoxide. Some vibrations, single points and gases' shapes were redone after its first scores.", "On 69 measured crystals the enthalpy's mean error was 13% in rev-vdW-DF2, 13% in r²SCAN-D4, 19% in r²SCAN+rVV10 and 11% in PBE0-D4, with biases of +8%, +3%, +17% and +3%. Part of that is the measurements', as two of one compound differ by 13% on average, in the 39 that have several. In rev-vdW-DF2 the change between 92 like pairs was off by 14 kJ/mol (81% of its mean size), with the right sign in 40 of the 53 changes of 10 kJ/mol or more.", "On 29, the kelvins at which a measured pressure is reached were off by 8%, 12%, 8% and 12%, in that order of methods, and the pressures by a mean 1.0, 1.6, 1.0 and 1.7 powers of ten. For the 16 metal-organics, hypothetical packings included, log10 of the calculated pressure over the measured one averaged +1.2, +1.9, +0.1 and +2.4, and 9 M(acac)3's entropies of sublimation were 12 to 20% too high, which r²SCAN+rVV10's high enthalpies offset.", "Hypothetical packings were off by 24% in 25 enthalpies and 15% in 6 temperatures, in rev-vdW-DF2. The worst temperature, ZrBr4's, was off by -44%.", "A second DFT program, our DFT code, repeated 44 early crystals' static energies on the same structures. It differed by a mean 1.5% in r²SCAN+rVV10, but was always lower in rev-vdW-DF2: by 4 to 7% for compounds with carbon, and by up to 18% for halides.", "In small crystals, 680 eV (six tested) or finer grids (five) moved the static energies by 0.6% at most. Another 3 Å on the least vacuum and the mesh's least repeat (eleven) moved them by up to 0.3%, or 2% in SbI3. A larger cell for the vibrations moved six crystals' entropies by up to 1.6%, and their lowest optical modes by up to 7%, but in 39 whose first cell had forces of over 0.04 eV/Å it moved the entropy by up to 6%, and in 17 of those a low mode by 10 to 58%. ", "For a random 30 early molecules of over 35 atoms, a longer search of the gas's shapes, from another seed, gained at most 0.6 kJ/mol (0.3% of the static energy). "], "spin": {"net_unpaired_electrons": "0", "about": "No other spin of the crystal's own molecule was calculated. The monomer's spin was chosen separately."}, "sublimation": [{"change": "W2(O2CCF3)4, crystal → W2(O2CCF3)4, gas", "static_energy_kJ_per_mol": {"rev-vdW-DF2": 127.7, "r²SCAN-D4": 147.1, "r²SCAN+rVV10": 172.3, "PBE0-D4": 131.8, "range": "44.6 kJ/mol, 31% of their mean size"}, "enthalpy_at_298_K_kJ_per_mol": {"rev-vdW-DF2": 120.9, "r²SCAN-D4": 140.2, "r²SCAN+rVV10": 165.5, "PBE0-D4": 125.0, "range": "44.6 kJ/mol, 32% of their mean size"}, "entropy_at_298_K_and_1_bar_J_per_mol_K": 269, "zero_point_change_kJ_per_mol": -2.9}, {"change": "1/2 W2(O2CCF3)4, crystal → WC4F6O4 (the monomer), gas", "static_energy_kJ_per_mol": {"rev-vdW-DF2": 469.9, "r²SCAN-D4": 423.1, "r²SCAN+rVV10": 441.4, "PBE0-D4": 387.5, "range": "82.4 kJ/mol, 19% of their mean size"}, "enthalpy_at_298_K_kJ_per_mol": {"rev-vdW-DF2": 462.4, "r²SCAN-D4": 415.6, "r²SCAN+rVV10": 433.9, "PBE0-D4": 380.0, "range": "82.4 kJ/mol, 19% of their mean size"}, "entropy_at_298_K_and_1_bar_J_per_mol_K": 281, "zero_point_change_kJ_per_mol": -8.1}], "vapour_pressure_over_the_crystal": {"°C": [25, 50, 100, 150], "log10_Pa": {"r²SCAN-D4": [-5.5, -3.6, -0.6, 1.6], "r²SCAN+rVV10": [-10.0, -7.7, -4.2, -1.5], "PBE0-D4": [-2.9, -1.2, 1.5, 3.5]}, "K_at_which_it_is_133_Pa_(1_Torr)": {"rev-vdW-DF2": 374, "r²SCAN-D4": 436, "r²SCAN+rVV10": 517, "PBE0-D4": 387, "range": "143 K, 33% of their mean size"}, "share_of_the_molecules_there": {"W2(O2CCF3)4": {"rev-vdW-DF2": 1.0, "r²SCAN-D4": 1.0, "r²SCAN+rVV10": 1.0, "PBE0-D4": 1.0}, "WC4F6O4 (the monomer)": {"rev-vdW-DF2": 8.8e-48, "r²SCAN-D4": 4.3e-33, "r²SCAN+rVV10": 3.8e-27, "PBE0-D4": 1.7e-34}}}, "parts_of_the_first_static_energy_kJ_per_mol": {"parting_the_rigid_molecules_in_rev-vdW-DF2": 134.4, "their_relaxing_in_the_gas_in_rev-vdW-DF2": -6.7, "the_D4_term_of_r²SCAN-D4": 73.4, "the_D4_term_of_PBE0-D4": 129.2}, "in_rev-vdW-DF2": {"mean_bonds_Å": {"relaxed_crystal": {"W–O": 2.078, "W to W (bridged, and perhaps no bond)": 2.218}, "gas": {"W–O": 2.068, "W to W (bridged, and perhaps no bond)": 2.2}}, "crystal": {"density_g_per_cm3": 3.399, "short_contacts_between_molecules_Å": {"O···O": 2.76, "F···F": 2.74, "F···C": 3.06, "W···O": 2.72}, "lowest_optical_modes_at_Γ_cm-1": "38 38 41 48 52 59 66 74 80 81 84 88", "space_group": "P-1", "hall_symbol": "-P 1", "cell_Å_and_degrees": [5.643, 8.143, 8.903, 86.783, 85.105, 79.57], "fractional_sites": "W 0.3469 0.4373 0.0419; F 0.3786 0.8948 0.4026; F 0.3289 0.6594 0.5236; F 0.6953 0.7099 0.4603; F 0.8753 0.9872 0.2674; F 0.1644 0.0371 0.0983; F 0.0899 0.1805 0.3037; O 0.3183 0.5536 0.2457; O 0.6330 0.6797 0.1606; O 0.5802 0.2381 0.1337; O 0.8949 0.3643 0.0505; C 0.4721 0.6476 0.2631; C 0.8051 0.2439 0.1213; C 0.4689 0.7284 0.4147; C 0.9830 0.1087 0.1993"}, "gas": {"W2(O2CCF3)4": {"search": "The learned potential OrbMol-v2 relaxed 16 shaken starts, with any groups turned, and no other isomer tried. DFT relaxed the shape that it has in the crystal's start, and the potential's lowest. They ended within 0.3 kJ/mol. It was then relaxed again from a more symmetric shape nearby, which gained under 0.3 kJ/mol, if anything. They tied, so the one with more exact symmetry is kept, or else the lower.", "ligand_atoms_at_bonding_distance": "W has 4 O (×2)", "dipole_D": 0.0, "symmetry_within_0.3_Å_with_its_nearly_free_rotors_taken_as_round": {"symmetry_number": 8}, "lowest_modes_cm-1": "10i 8i 6i 2i 23 25 26 62 77 80 127 128", "structure_Å": "W -0.277 0.923 -0.531; W 0.277 -0.923 0.531; F -2.529 0.792 4.045; F -3.787 1.762 2.526; F -3.906 -0.412 2.826; F -3.340 -1.431 -3.259; F -1.978 -3.148 -3.092; F -3.565 -2.855 -1.599; F 2.529 -0.792 -4.045; F 3.787 -1.762 -2.526; F 3.906 0.412 -2.826; F 1.978 3.148 3.092; F 3.565 2.855 1.599; F 3.340 1.431 3.259; O -1.797 1.284 0.825; O -1.226 -0.612 1.916; O -1.600 -0.124 -1.727; O -1.029 -2.020 -0.637; O 1.226 0.612 -1.916; O 1.797 -1.284 -0.825; O 1.029 2.020 0.637; O 1.600 0.124 1.727; C -1.956 0.434 1.771; C -1.701 -1.387 -1.527; C 1.956 -0.434 -1.771; C 1.701 1.387 1.527; C -3.065 0.656 2.801; C -2.665 -2.208 -2.387; C 3.065 -0.656 -2.801; C 2.665 2.208 2.387"}, "WC4F6O4 (the monomer)": {"search": "The learned potential OrbMol-v2 relaxed 40 shaken starts, with its groups turned and its ligands swung about the metal. DFT relaxed the shape that it has in the crystal's start, and the potential's lowest. The second ended lower, by 114.4 kJ/mol. It was then relaxed again from a more symmetric shape nearby, which gained under 0.3 kJ/mol, if anything. They tied, so the one with more exact symmetry is kept, or else the lower.", "net_unpaired_electrons": 4, "ligand_atoms_at_bonding_distance": "W has 4 O", "dipole_D": 0.0, "symmetry_within_0.3_Å_with_its_nearly_free_rotors_taken_as_round": {"symmetry_number": 4}, "lowest_modes_cm-1": "8 10 21 36 72 118 129 147 163 176 236 259", "structure_Å": "W 0.000 0.000 0.000; F 3.473 1.376 2.884; F 3.213 3.096 1.539; F 1.832 2.800 3.224; F -1.832 -2.800 -3.224; F -3.473 -1.376 -2.884; F -3.213 -3.096 -1.539; O 1.074 1.835 0.347; O -1.334 -0.121 -1.688; O 1.334 0.121 1.688; O -1.074 -1.835 -0.347; C 1.624 1.329 1.384; C -1.624 -1.329 -1.384; C 2.563 2.162 2.267; C -2.563 -2.162 -2.267"}}}, "doubts": ["Some of these results are doubtful; see the notes after them."], "notes_on_the_results": {"doubts": ["Free W2(O2CCF3)4 has 4 modes under 15 cm⁻¹ in size. Unless it's only a group's turning, such a mode swings too far in the harmonic model, and each may overstate the pressure two to four times."]}, "run_times": ["r²SCAN single point on a molecule, to choose its spin, in VASP, 4 runs (15 to 30 atoms): 75 to 187 s each on 16 vCPUs (AMD EPYC, Intel Xeon).", "rev-vdW-DF2 relaxation of a crystal and its cell in VASP (30 atoms): 578 s on 16 vCPUs (AMD EPYC).", "rev-vdW-DF2 force constants of a crystal by finite differences in VASP (90 atoms): 4,265 s on 16 vCPUs (AMD EPYC).", "phonons and free energies from the force constants, in Phonopy (30 atoms): 2 s on 4 vCPUs (Intel Xeon).", "single points on a crystal, up to r²SCAN+rVV10, in VASP (30 atoms): 275 s on 16 vCPUs (AMD EPYC).", "single points on a crystal, up to PBE0, in VASP (30 atoms): 1,475 s on 16 vCPUs (AMD EPYC).", "rev-vdW-DF2 single point on a molecule in its crystal's shape, in VASP (30 atoms): 149 s on 16 vCPUs (Intel Xeon).", "a search of a molecule's shapes, with the learned potential OrbMol-v2, 2 runs (15 to 30 atoms): 49 to 67 s each on 8 vCPUs (AMD EPYC, Intel Xeon).", "rev-vdW-DF2 relaxation of a molecule in VASP, 6 runs (15 to 30 atoms): 655 to 4,128 s each on 16 vCPUs (AMD EPYC, Intel Xeon).", "rev-vdW-DF2 force constants of a molecule by finite differences in VASP, 2 runs (15 to 30 atoms): 1,209 to 3,040 s each on 16 vCPUs (AMD EPYC).", "single points on a molecule, up to r²SCAN+rVV10, in VASP, 2 runs (15 to 30 atoms): 412 to 464 s each on 16 vCPUs (Intel Xeon).", "single points on a molecule, up to PBE0, in VASP, 2 runs (15 to 30 atoms): 189 to 874 s each on 16 vCPUs (AMD EPYC)."]}